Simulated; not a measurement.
{"series": "Water molecules in amorphous In–Ga–Zn oxides with Ga:Zn = 1:2", "what_changes": "In's share of the cations, and the rate of cooling where the members' names differ in it", "about": "These values are gathered from the members' own records, and the series may have further members that aren't given here. A pair of members is compared in the methods that have both. The methods disagree on it if two put it in opposite orders, each by more than any stated margin, and it's otherwise too close to tell if one is within that margin. Signs are counted likewise. A percentage is null where the mean size is within the margin. Agreement between methods doesn't show that they're right.", "quantities": [{"quantity": "the mean over sites of the formation energy at charge 0, as two hydroxyls, in eV", "methods_and_checks": ["Plane-wave PAW DFT in our DFT code, in periodic amorphous cells of about 72 metal atoms that a learned potential quenched and r²SCAN relaxed. r²SCAN found the structures, and the hybrids are single points there. DD-PBE0 has 1/ε∞ of exact exchange, and HISS is a double range-separated hybrid. Each site is an O that was chosen beside its cell's widest void. \"HSE06, relaxed\" is no single point, but has each structure converged again in HSE06. At each charge DFT relaxed starting structures about the site. Where a first round of those gave a form of the wanted sort, with an even number of electrons, a learned potential proposed more. The lowest form of that sort was taken, which needn't be the lowest in the cell. Where hops were searched, it then settled, step by step, into any lower minimum that it reaches with its charge kept, either over less than 0.2 eV or, if that minimum is no hop away, by a way no higher than its lowest hop. The film wasn't annealed about it. Only the neutral molecule was searched, whole or split into two hydroxyls. For those, each H in turn was also tried on every O within 6 Å of the chosen one, so they needn't be neighbours. The first starts lay within about 3.5 Å of the chosen O, and were followed wherever they relaxed to. No dispersion correction was added, which would lower a molecule's energy in the film. Its turning and rattling are treated as harmonic vibrations, which is crude in a wide void. A formation energy counts from the free molecule at rest. A site that has no such form, as one that traps nothing, has no value. Two sites that lead to one form count once. The methods share their sites, so they can agree on a difference that is only the sites' scatter. At 30 sites of ten such defects in three compositions, r²SCAN's search was repeated with up to twice the starts and other random shakes. Of their 55 forms, 51 kept their energy within 0.05 eV. The other four differed by 0.3 to 0.5 eV (20 to 35% of r²SCAN's mean gap), two each way, so a search can miss a lower form. In cells four times as large, relaxed again in r²SCAN at the lower cutoff and with no new search, 55 formation energies moved by 0.13 eV, and 39 levels by 0.12 (root mean squares; both about 9% of that gap). Those of charged added O, of two holes and of two trapped electrons moved by up to 0.5. At the same structures, 16 r²SCAN levels differed in VASP by 0.04 eV, and 47 formation energies by 0.08 (root mean squares; 3 and 6% of that gap). No energy or level of this defect in an amorphous film was compared with a measurement, so those and their trends with composition are unchecked. In crystals, the enthalpies of making Zn(OH)₂, GaOOH and In(OH)₃ from their metals' oxides and water vapour were compared with measured ones, at 298 K and with r²SCAN's harmonic modes. HSE06's were 20% off (0.14 eV for each H₂O; a root mean square), within our bar of 0.2 eV, DD-PBE0's 19%, HISS's 18% and r²SCAN's 6%. HSE06's changes between metals were off by 97% of the measured changes (0.2 eV), which misses our bar of 50%, mostly as it binds GaOOH's water too weakly. The other hybrids' were about as far off, and r²SCAN's by 25%."], "members": [{"member": "In:Ga:Zn = 0:1:2, cooled at 30 K/ps", "note": "Over 7 of 7 sites, with a standard error of about 0.14.", "r²SCAN": -1.4, "HSE06": -1.12, "DD-PBE0": -1.17, "HISS": -1.25, "HSE06, relaxed": -1.12}, {"member": "In:Ga:Zn = 1:3:6, cooled at 10 K/ps", "note": "Over 8 of 8 sites, with a standard error of about 0.15.", "r²SCAN": -1.28, "HSE06": -0.99, "DD-PBE0": -1.04, "HISS": -1.16, "HSE06, relaxed": -0.99}, {"member": "In:Ga:Zn = 1:1:2, cooled at 30 K/ps", "note": "Over 8 of 8 sites, with a standard error of about 0.13.", "r²SCAN": -1.36, "HSE06": -1.07, "DD-PBE0": -1.11, "HISS": -1.22, "HSE06, relaxed": -1.07}, {"member": "In:Ga:Zn = 2:1:2, cooled at 10 K/ps", "note": "Over 7 of 7 sites, with a standard error of about 0.13.", "r²SCAN": -1.03, "HSE06": -0.75, "DD-PBE0": -0.79, "HISS": -0.93, "HSE06, relaxed": -0.75}, {"member": "In:Ga:Zn = 3:1:2, cooled at 10 K/ps", "note": "Over 7 of 7 sites, with a standard error of about 0.18.", "r²SCAN": -1.25, "HSE06": -0.96, "DD-PBE0": -0.99, "HISS": -1.16, "HSE06, relaxed": -0.95}], "agreement": {"margin": 0.26, "all methods": {"on_each_member's_sign": {"agree": 5, "disagree": 0}, "on_each_pair's_order": {"agree": 2, "disagree": 0, "too_close_to_tell": 8}}, "HSE06 against r²SCAN": {"on_each_member's_sign": {"agree": 5, "disagree": 0}, "on_each_pair's_order": {"agree": 2, "disagree": 0, "too_close_to_tell": 8}, "mean_difference": 0.286, "mean_absolute_difference_as_percent_of_the_mean_size": 22.6, "mean_absolute_difference_in_changes_between_members_as_percent_of_their_mean_size": null}, "DD-PBE0 against r²SCAN": {"on_each_member's_sign": {"agree": 5, "disagree": 0}, "on_each_pair's_order": {"agree": 2, "disagree": 0, "too_close_to_tell": 8}, "mean_difference": 0.244, "mean_absolute_difference_as_percent_of_the_mean_size": 19.3, "mean_absolute_difference_in_changes_between_members_as_percent_of_their_mean_size": null}, "HISS against r²SCAN": {"on_each_member's_sign": {"agree": 5, "disagree": 0}, "on_each_pair's_order": {"agree": 2, "disagree": 0, "too_close_to_tell": 8}, "mean_difference": 0.12, "mean_absolute_difference_as_percent_of_the_mean_size": 9.5, "mean_absolute_difference_in_changes_between_members_as_percent_of_their_mean_size": null}, "HSE06, relaxed against r²SCAN": {"on_each_member's_sign": {"agree": 5, "disagree": 0}, "on_each_pair's_order": {"agree": 2, "disagree": 0, "too_close_to_tell": 8}, "mean_difference": 0.288, "mean_absolute_difference_as_percent_of_the_mean_size": 22.8, "mean_absolute_difference_in_changes_between_members_as_percent_of_their_mean_size": null}}}, {"quantity": "the mean over sites of the formation energy at charge 0, as a whole molecule, in eV", "methods_and_checks": ["Plane-wave PAW DFT in our DFT code, in periodic amorphous cells of about 72 metal atoms that a learned potential quenched and r²SCAN relaxed. r²SCAN found the structures, and the hybrids are single points there. DD-PBE0 has 1/ε∞ of exact exchange, and HISS is a double range-separated hybrid. Each site is an O that was chosen beside its cell's widest void. \"HSE06, relaxed\" is no single point, but has each structure converged again in HSE06. At each charge DFT relaxed starting structures about the site. Where a first round of those gave a form of the wanted sort, with an even number of electrons, a learned potential proposed more. The lowest form of that sort was taken, which needn't be the lowest in the cell. Where hops were searched, it then settled, step by step, into any lower minimum that it reaches with its charge kept, either over less than 0.2 eV or, if that minimum is no hop away, by a way no higher than its lowest hop. The film wasn't annealed about it. Only the neutral molecule was searched, whole or split into two hydroxyls. For those, each H in turn was also tried on every O within 6 Å of the chosen one, so they needn't be neighbours. The first starts lay within about 3.5 Å of the chosen O, and were followed wherever they relaxed to. No dispersion correction was added, which would lower a molecule's energy in the film. Its turning and rattling are treated as harmonic vibrations, which is crude in a wide void. A formation energy counts from the free molecule at rest. A site that has no such form, as one that traps nothing, has no value. Two sites that lead to one form count once. The methods share their sites, so they can agree on a difference that is only the sites' scatter. At 30 sites of ten such defects in three compositions, r²SCAN's search was repeated with up to twice the starts and other random shakes. Of their 55 forms, 51 kept their energy within 0.05 eV. The other four differed by 0.3 to 0.5 eV (20 to 35% of r²SCAN's mean gap), two each way, so a search can miss a lower form. In cells four times as large, relaxed again in r²SCAN at the lower cutoff and with no new search, 55 formation energies moved by 0.13 eV, and 39 levels by 0.12 (root mean squares; both about 9% of that gap). Those of charged added O, of two holes and of two trapped electrons moved by up to 0.5. At the same structures, 16 r²SCAN levels differed in VASP by 0.04 eV, and 47 formation energies by 0.08 (root mean squares; 3 and 6% of that gap). No energy or level of this defect in an amorphous film was compared with a measurement, so those and their trends with composition are unchecked. In crystals, the enthalpies of making Zn(OH)₂, GaOOH and In(OH)₃ from their metals' oxides and water vapour were compared with measured ones, at 298 K and with r²SCAN's harmonic modes. HSE06's were 20% off (0.14 eV for each H₂O; a root mean square), within our bar of 0.2 eV, DD-PBE0's 19%, HISS's 18% and r²SCAN's 6%. HSE06's changes between metals were off by 97% of the measured changes (0.2 eV), which misses our bar of 50%, mostly as it binds GaOOH's water too weakly. The other hybrids' were about as far off, and r²SCAN's by 25%."], "members": [{"member": "In:Ga:Zn = 0:1:2, cooled at 30 K/ps", "note": "Over 7 of 7 sites, with a standard error of about 0.10.", "r²SCAN": -0.98, "HSE06": -0.69, "DD-PBE0": -0.71, "HISS": -0.74, "HSE06, relaxed": -0.69}, {"member": "In:Ga:Zn = 1:3:6, cooled at 10 K/ps", "note": "Over 8 of 8 sites, with a standard error of about 0.09.", "r²SCAN": -0.84, "HSE06": -0.55, "DD-PBE0": -0.58, "HISS": -0.65, "HSE06, relaxed": -0.54}, {"member": "In:Ga:Zn = 1:1:2, cooled at 30 K/ps", "note": "Over 8 of 8 sites, with a standard error of about 0.11.", "r²SCAN": -0.75, "HSE06": -0.45, "DD-PBE0": -0.48, "HISS": -0.57, "HSE06, relaxed": -0.45}, {"member": "In:Ga:Zn = 2:1:2, cooled at 10 K/ps", "note": "Over 7 of 7 sites, with a standard error of about 0.10.", "r²SCAN": -0.76, "HSE06": -0.48, "DD-PBE0": -0.51, "HISS": -0.62, "HSE06, relaxed": -0.48}, {"member": "In:Ga:Zn = 3:1:2, cooled at 10 K/ps", "note": "Over 7 of 7 sites, with a standard error of about 0.09.", "r²SCAN": -0.62, "HSE06": -0.3, "DD-PBE0": -0.32, "HISS": -0.39, "HSE06, relaxed": -0.29}], "agreement": {"margin": 0.15, "all methods": {"on_each_member's_sign": {"agree": 5, "disagree": 0}, "on_each_pair's_order": {"agree": 3, "disagree": 0, "too_close_to_tell": 7}}, "HSE06 against r²SCAN": {"on_each_member's_sign": {"agree": 5, "disagree": 0}, "on_each_pair's_order": {"agree": 4, "disagree": 0, "too_close_to_tell": 6}, "mean_difference": 0.296, "mean_absolute_difference_as_percent_of_the_mean_size": 37.5, "mean_absolute_difference_in_changes_between_members_as_percent_of_their_mean_size": 11.1}, "DD-PBE0 against r²SCAN": {"on_each_member's_sign": {"agree": 5, "disagree": 0}, "on_each_pair's_order": {"agree": 4, "disagree": 0, "too_close_to_tell": 6}, "mean_difference": 0.27, "mean_absolute_difference_as_percent_of_the_mean_size": 34.2, "mean_absolute_difference_in_changes_between_members_as_percent_of_their_mean_size": 13.6}, "HISS against r²SCAN": {"on_each_member's_sign": {"agree": 5, "disagree": 0}, "on_each_pair's_order": {"agree": 3, "disagree": 0, "too_close_to_tell": 7}, "mean_difference": 0.196, "mean_absolute_difference_as_percent_of_the_mean_size": 24.8, "mean_absolute_difference_in_changes_between_members_as_percent_of_their_mean_size": 30.9}, "HSE06, relaxed against r²SCAN": {"on_each_member's_sign": {"agree": 5, "disagree": 0}, "on_each_pair's_order": {"agree": 4, "disagree": 0, "too_close_to_tell": 6}, "mean_difference": 0.3, "mean_absolute_difference_as_percent_of_the_mean_size": 38.0, "mean_absolute_difference_in_changes_between_members_as_percent_of_their_mean_size": 13.6}}}, {"quantity": "the mean over sites of the energy of the lowest two hydroxyls over the lowest whole molecule's, in eV", "methods_and_checks": ["Plane-wave PAW DFT in our DFT code, in periodic amorphous cells of about 72 metal atoms that a learned potential quenched and r²SCAN relaxed. r²SCAN found the structures, and the hybrids are single points there. DD-PBE0 has 1/ε∞ of exact exchange, and HISS is a double range-separated hybrid. Each site is an O that was chosen beside its cell's widest void. \"HSE06, relaxed\" is no single point, but has each structure converged again in HSE06. At each charge DFT relaxed starting structures about the site. Where a first round of those gave a form of the wanted sort, with an even number of electrons, a learned potential proposed more. The lowest form of that sort was taken, which needn't be the lowest in the cell. Where hops were searched, it then settled, step by step, into any lower minimum that it reaches with its charge kept, either over less than 0.2 eV or, if that minimum is no hop away, by a way no higher than its lowest hop. The film wasn't annealed about it. Only the neutral molecule was searched, whole or split into two hydroxyls. For those, each H in turn was also tried on every O within 6 Å of the chosen one, so they needn't be neighbours. The first starts lay within about 3.5 Å of the chosen O, and were followed wherever they relaxed to. No dispersion correction was added, which would lower a molecule's energy in the film. Its turning and rattling are treated as harmonic vibrations, which is crude in a wide void. A formation energy counts from the free molecule at rest. A site that has no such form, as one that traps nothing, has no value. Two sites that lead to one form count once. The methods share their sites, so they can agree on a difference that is only the sites' scatter. At 30 sites of ten such defects in three compositions, r²SCAN's search was repeated with up to twice the starts and other random shakes. Of their 55 forms, 51 kept their energy within 0.05 eV. The other four differed by 0.3 to 0.5 eV (20 to 35% of r²SCAN's mean gap), two each way, so a search can miss a lower form. In cells four times as large, relaxed again in r²SCAN at the lower cutoff and with no new search, 55 formation energies moved by 0.13 eV, and 39 levels by 0.12 (root mean squares; both about 9% of that gap). Those of charged added O, of two holes and of two trapped electrons moved by up to 0.5. At the same structures, 16 r²SCAN levels differed in VASP by 0.04 eV, and 47 formation energies by 0.08 (root mean squares; 3 and 6% of that gap). No energy or level of this defect in an amorphous film was compared with a measurement, so those and their trends with composition are unchecked. In crystals, the enthalpies of making Zn(OH)₂, GaOOH and In(OH)₃ from their metals' oxides and water vapour were compared with measured ones, at 298 K and with r²SCAN's harmonic modes. HSE06's were 20% off (0.14 eV for each H₂O; a root mean square), within our bar of 0.2 eV, DD-PBE0's 19%, HISS's 18% and r²SCAN's 6%. HSE06's changes between metals were off by 97% of the measured changes (0.2 eV), which misses our bar of 50%, mostly as it binds GaOOH's water too weakly. The other hybrids' were about as far off, and r²SCAN's by 25%."], "members": [{"member": "In:Ga:Zn = 0:1:2, cooled at 30 K/ps", "note": "Over 7 of 7 sites, with a standard error of about 0.09.", "r²SCAN": -0.42, "HSE06": -0.43, "DD-PBE0": -0.47, "HISS": -0.51, "HSE06, relaxed": -0.43}, {"member": "In:Ga:Zn = 1:3:6, cooled at 10 K/ps", "note": "Over 8 of 8 sites, with a standard error of about 0.13.", "r²SCAN": -0.44, "HSE06": -0.44, "DD-PBE0": -0.46, "HISS": -0.51, "HSE06, relaxed": -0.45}, {"member": "In:Ga:Zn = 1:1:2, cooled at 30 K/ps", "note": "Over 8 of 8 sites, with a standard error of about 0.11.", "r²SCAN": -0.61, "HSE06": -0.62, "DD-PBE0": -0.63, "HISS": -0.65, "HSE06, relaxed": -0.62}, {"member": "In:Ga:Zn = 2:1:2, cooled at 10 K/ps", "note": "Over 7 of 7 sites, with a standard error of about 0.10.", "r²SCAN": -0.28, "HSE06": -0.27, "DD-PBE0": -0.28, "HISS": -0.3, "HSE06, relaxed": -0.27}, {"member": "In:Ga:Zn = 3:1:2, cooled at 10 K/ps", "note": "Over 7 of 7 sites, with a standard error of about 0.18.", "r²SCAN": -0.63, "HSE06": -0.67, "DD-PBE0": -0.68, "HISS": -0.77, "HSE06, relaxed": -0.66}], "agreement": {"margin": 0.25, "all methods": {"on_each_member's_sign": {"agree": 5, "disagree": 0}, "on_each_pair's_order": {"agree": 2, "disagree": 0, "too_close_to_tell": 8}}, "HSE06 against r²SCAN": {"on_each_member's_sign": {"agree": 5, "disagree": 0}, "on_each_pair's_order": {"agree": 2, "disagree": 0, "too_close_to_tell": 8}, "mean_difference": -0.01, "mean_absolute_difference_as_percent_of_the_mean_size": 2.9, "mean_absolute_difference_in_changes_between_members_as_percent_of_their_mean_size": null}, "DD-PBE0 against r²SCAN": {"on_each_member's_sign": {"agree": 5, "disagree": 0}, "on_each_pair's_order": {"agree": 2, "disagree": 0, "too_close_to_tell": 8}, "mean_difference": -0.028, "mean_absolute_difference_as_percent_of_the_mean_size": 5.9, "mean_absolute_difference_in_changes_between_members_as_percent_of_their_mean_size": null}, "HISS against r²SCAN": {"on_each_member's_sign": {"agree": 5, "disagree": 0}, "on_each_pair's_order": {"agree": 2, "disagree": 0, "too_close_to_tell": 8}, "mean_difference": -0.072, "mean_absolute_difference_as_percent_of_the_mean_size": 15.1, "mean_absolute_difference_in_changes_between_members_as_percent_of_their_mean_size": null}, "HSE06, relaxed against r²SCAN": {"on_each_member's_sign": {"agree": 5, "disagree": 0}, "on_each_pair's_order": {"agree": 2, "disagree": 0, "too_close_to_tell": 8}, "mean_difference": -0.01, "mean_absolute_difference_as_percent_of_the_mean_size": 2.9, "mean_absolute_difference_in_changes_between_members_as_percent_of_their_mean_size": null}}}]}